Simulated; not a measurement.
{"formula": "ZrCuAl", "space_group": "Imma", "property": "Bader charges", "method": {"name": "r²SCAN, with Bader's analysis of the density", "program": "our DFT code", "known_error": "In our tests on over 100 crystals, our DFT code's and VASP's mean charges of an element differed by 0.01 e in the median, and by about 0.3 e at most, in perchlorates, where our DFT code's match a calculation with all the electrons."}, "notes": ["A Bader charge is not an oxidation state: in a salt it's usually smaller, and in an alloy it also counts how the atoms share the space.", "Our own script averages the atoms' charges, and gives any maximum of the density on a bond between two like atoms of a non-metal or metalloid to those atoms.", "Electrons between the atoms, as in an electride, count as an atom's unless the density has a maximum there.", "The remaining notes are on the crystal's structure and ground state.", "r²SCAN can give a metal moments that are too large, or that the real one lacks, and can choose the wrong order."], "structure": {"cell": {"a": 5.16, "b": 5.242, "c": 7.204}, "sites": [["Zr", "4e", 0, 0.25, 0.6248], ["Cu", "4c", 0.25, 0.25, 0.25], ["Al", "4a", 0, 0, 0]], "relaxed_in": "r²SCAN", "starting_structure": "a calculated one from the Materials Project"}, "values": {"mean_charges_e": {"Zr": 1.13, "Cu": -1.32, "Al": 0.19}, "mean_basin_volumes_Å3": {"Zr": 16.3, "Cu": 18.3, "Al": 14.1}}, "ground_state": {"method": "r²SCAN", "program": "our DFT code", "energy_above_hull_meV_per_atom": 17, "magnetic_order": "ferromagnetic"}, "notes_on_the_results": {"notes": ["The remaining notes are on the crystal's structure and ground state.", "The crystal lies 17 meV per atom above another structure of this formula, one from Alexandria in space group P-62m."]}, "run_times": {"this_property": ["Our DFT code, r²SCAN single point with Bader charges (6 atoms, 10×10×10 k-mesh, spin-polarised): 30 s on 16 vCPUs (Intel Xeon)."]}}